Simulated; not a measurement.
{"formula": "Pt6AuSn", "space_group": "P4/mmm", "property": "optical response and colour of a metal", "method": {"name": "r²SCAN", "program": "dft", "known_error": "In our tests on 21 metals, its reflectance near 633 nm missed the measured one by 4 percentage points in the median, but by 19 to 28 in copper, TiN and AuAl₂, and in an earlier test by 38 in VN."}, "notes": ["The spectrum is that of independent particles, without local fields or spin–orbit coupling. The free electrons' damping isn't calculated, but taken as 0.1 eV. The transitions between bands are smeared by 0.1 eV, and their lifetimes, which would smooth peaks and dips, are left out.", "A reflectance is a flat surface's at normal incidence, and the colour is that of its mirror reflection in daylight. They and ε are means over polarisations. The film is free-standing and has that mean ε, and the sunlight is AM1.5G. The sphere is far smaller than the wavelength, and a value for a range is a mean over photon energy.", "The lowest plasmon is taken as the first energy at which ε₁ rises through zero with an ε₂ under 2, or under 5 if that zero is sharp. The strongest peak of energy loss can lie far higher. Over 8 eV ε₁ often grazes zero, so the plasmon can be many eV wide, and another zero could have counted. Its energy hasn't been tested against measurement."], "structure": {"cell": {"a": 4.002, "c": 8.007}, "sites": [["Pt", "1a", 0, 0, 0], ["Pt", "1b", 0, 0, 0.5], ["Pt", "4i", 0, 0.5, 0.2524], ["Au", "1c", 0.5, 0.5, 0], ["Sn", "1d", 0.5, 0.5, 0.5]], "relaxed_in": "r²SCAN", "starting_structure": "a calculated one from the Alexandria database"}, "values": {"unscreened_plasma_energy_of_free_electrons_eV": 5.19, "least_unscreened_plasma_energy_over_polarisations_eV": 4.73, "polarisation_of_plasmon_and_onset": "across c", "lowest_plasmon_eV": 23.56, "interband_onset_eV": null, "reflectance_percent": {"450 nm": 58, "550 nm": 65, "633 nm": 64, "650 nm": 64}, "permittivity_at_633_nm": {"ε1": -7.3, "ε2": 27}, "interband_ε2": {"0.5 eV": 84, "0.75 eV": 55, "1 eV": 35, "1.25 eV": 32, "1.5 eV": 31, "2 eV": 26, "3 eV": 14, "5 eV": 6.1}, "plasmonic_quality_−ε1/ε2_at_633_nm": 0.27, "colour_CIELAB": {"L*": 84, "a*": -2, "b*": 5, "C*": 5}, "sunlight_absorbed_by_an_opaque_piece_percent": 33, "daylight_through_a_10_nm_film_percent": 18, "width_of_hyperbolic_range_eV": 0.0, "absorption_of_a_small_sphere_in_water_um2_per_um3": {"400 to 700 nm": 14, "700 to 1350 nm": 4.2}, "mean_interband_ε2_from_800_to_2500_nm": 43}, "ground_state": {"method": "r²SCAN", "program": "dft", "energy_above_hull_meV_per_atom": 50, "magnetic_order": "none"}, "notes_on_the_results": {"notes": ["The free electrons' plasma energy is 5.19 eV (5.4 across c and 4.7 along c). The plasmon is given for light polarised across c, where the crystal conducts best. That polarisation's ε₁ first rises through zero at 5.43 eV, but with an ε₂ of 5.3 that is too damped to count as a plasmon. The lowest zero that is sharp, or has little loss, is the plasmon at 23.56 eV.", "For light polarised across c, the ε₂ of the transitions between bands is already over 1 at 0.3 eV, the lowest energy that is looked at, so no onset is given. A clear window, in which it stays under 1 just above the plasmon, is looked for only where the plasmon lies under 5 eV.", "At 633 nm, depending on the polarisation, it reflects 63% across c and 65% along c, a contrast of 2 points.", "The absorption of a small sphere of it in water has no strong, clear peak between 0.5 and 5 eV, but rises to 69 μm² per μm³ by 5 eV. The sphere's plasmon needs ε₁ near −3.5 and a small ε₂.", "From 1.45 eV to 1.53 eV, ε₁ is negative for one polarisation and positive for another, and that is the widest of several such stretches. But to count as hyperbolic it has to be larger in size than ε₂ in both, and no such range is 0.05 eV wide. Within that stretch it comes nearest at 1.48 eV, where ε is −7.9 + 28i across c and 1.0 + 36i along c."]}, "run_times": {"this_property": ["r²SCAN single point with independent-particle optics (8 atoms, 486 k-points, 141 bands, k·p interpolation between the k-points): 98 s on 4 vCPUs (AMD EPYC)."]}}